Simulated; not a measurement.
{"formula": "Co2HfSn", "space_group": "Fm-3m", "property": "vacancy", "of": {"defect": "Sn vacancy", "ends_as": "Co on Sn's site beside a vacancy of Co", "charge": 0}, "method": {"name": "r²SCAN supercell, relaxed in a fixed cell", "program": "dft", "known_error": "In 25 pure metals the vacancy's energy was 0.3 eV from the measured one on average and up to 1.1 eV off; no alloy or metallic compound was checked, and of magnetic compounds only two oxides, whose O vacancies were 0.3 and 0.9 eV too high."}, "notes": ["It is in a ferromagnetic supercell of 64 atoms that repeats every 10.8 Å.", "In the compound the chemical potential of Sn is at most its element's, and wherever it is lower, the vacancy costs less by as much.", "The values leave out spin–orbit coupling.", "The remaining notes are on the crystal's structure and ground state.", "r²SCAN can give a metal moments that are too large, or that the real one lacks, and can choose the wrong order."], "structure": {"cell": {"a": 6.221}, "sites": [["Co", "8c", 0.25, 0.25, 0.25], ["Hf", "4a", 0, 0, 0], ["Sn", "4b", 0.5, 0.5, 0.5]], "relaxed_in": "r²SCAN", "starting_structure": "a measured one from the Crystallography Open Database"}, "values": {"formation_energy_with_its_atom_put_in_its_element_eV": 2.24, "the_same_with_no_atom_moved_eV": 4.65, "element_as": "grey Sn (space group Fd-3m)", "change_of_net_moment_muB": 2.0}, "ground_state": {"method": "r²SCAN", "program": "dft", "energy_above_hull_meV_per_atom": 0, "magnetic_order": "ferromagnetic"}, "notes_on_the_results": {"notes": ["Relaxing moves the nearest atoms: 8 Co by 0.05 to 2.69 Å inwards; 6 Hf by 0.03 Å inwards on average. One Co atom moves into the empty site and leaves its own, so the defect is an antisite beside a vacancy of Co. The distances that shorten by 0.4 Å or more, to under 3.6 Å, are 3 Co–Co from 4.40 to 2.56 Å, 3 Co–Co from 3.11 to 2.56 Å, 3 Co–Hf from 5.16 to 3.10 Å and 1 Co–Co from 5.39 to 2.63 Å.", "A learned potential (PET-OMat) gave DFT its first guess. It also pushed the atoms around this vacancy to look for other minima, and the lowest that it reached in that way led DFT to the form that counts. Such a search can miss a still lower one. Also relaxed: the same site from the undistorted crystal, 2.18 eV higher (its largest move is Hf's 0.08 Å). That comparison is only on the relaxation's coarser k-points."]}, "run_times": {"this_property": ["The learned potential PET-OMat, relaxations of a supercell with a vacancy (63 atoms, 1 defect position): 37 s on 16 vCPUs (Intel Xeon).", "r²SCAN relaxation in a fixed cell, 2 runs (3×3×3 k-mesh, spin-polarised): 2.3 min (64 atoms, 4 steps) and 5.5 min (63 atoms, 6 steps) on 16 vCPUs (Intel Xeon).", "r²SCAN single point, 2 runs (4 atoms, spin-polarised): 4 s (432 k-points) and 9 s (3,456 k-points) on 4 vCPUs.", "r²SCAN single point, 2 runs (63 atoms, spin-polarised): 66 s (3×3×3 k-mesh) and 8.1 min (6×6×6 k-mesh) on 16 vCPUs.", "r²SCAN relaxation in a fixed cell (63 atoms, 3×3×3 k-mesh, spin-polarised, 7 steps): 3.6 min on 4 vCPUs (Intel Xeon 6975P-C).", "Together these used 4.9 vCPU-hours.", "Its runs, timed or not, include those on the perfect crystal, but not any shared ones behind its element's energy."]}}